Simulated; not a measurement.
{"formula": "TmNiGa4", "space_group": "Cmcm", "property": "electric field gradients and quadrupole couplings", "method": {"name": "r²SCAN", "program": "our DFT code", "known_error": "In our tests on 74 crystals, 83 quadrupole couplings of various elements lay typically 10% from the measured ones, and within 25% four times in five, though small ones can be far off."}, "notes": ["The gradients are for atoms at rest. Vzz is the tensor's principal value of largest size. A coupling is the size of eQVzz/h, for the isotope's tabulated quadrupole moment Q (Stone, IAEA, INDC(NDS)-0833, 2021). A site's number counts its element's sites in the structure's order.", "The gradient at Ni is less sure than the known error says. In our repeats of gradients over 0.3 × 10²¹ V/m² that passed our other checks, our DFT code's and VASP's sizes differed by over a quarter at 17 of 48 sites of Ni and 12 of 44 of Ir, against 4% of all others.", "In our tests on five metals of lanthanides with 4f in the core, each relaxed in both codes, our DFT code's and VASP's gradients at atoms other than the lanthanide and Pt differed by up to a quarter, and small ones and their asymmetries by more.", "Any hyperfine field from the 4f moments of Tm is left out.", "The remaining notes are on the crystal's structure and ground state.", "Tm is calculated as trivalent, with its 4f electrons held in the core, so their moment and levels are left out. Its PAW file is pslibrary's, regenerated with an added f projector that was set by agreement with VASP."], "caution": "Some of these results are doubtful; see the notes after them.", "values": {"sites": {"Tm": {"Vzz_1e21_V_per_m2": null}, "Ni": {"Vzz_1e21_V_per_m2": -1.7, "asymmetry": 0.44, "isotope": "61Ni", "quadrupole_coupling_size_MHz": 6.65, "highest_NQR_line_MHz": 3.43}, "Ga1": {"Vzz_1e21_V_per_m2": 4.99, "asymmetry": 0.94, "Vzz_axis": "at 63° to its shortest bond (to Ga)", "isotope": "69Ga", "quadrupole_coupling_size_MHz": 20.6, "highest_NQR_line_MHz": 11.7}, "Ga2": {"Vzz_1e21_V_per_m2": -10.8, "asymmetry": 0.09, "Vzz_axis": "along b (towards a neighbouring Ni)", "isotope": "69Ga", "quadrupole_coupling_size_MHz": 44.7, "highest_NQR_line_MHz": 22.4}, "Ga3": {"Vzz_1e21_V_per_m2": 6.17, "asymmetry": 0.71, "Vzz_axis": "at 49° to its shortest bond (to Ni)", "isotope": "69Ga", "quadrupole_coupling_size_MHz": 25.5, "highest_NQR_line_MHz": 13.8}}}, "structure": {"cell": {"a": 4.026, "b": 14.965, "c": 6.541}, "sites": [["Tm", "4c", 0, 0.3788, 0.25], ["Ni", "4c", 0, 0.7248, 0.25], ["Ga", "4a", 0, 0, 0], ["Ga", "4c", 0, 0.5695, 0.25], ["Ga", "8f", 0, 0.1848, 0.0516]], "relaxed_in": "r²SCAN", "starting_structure": "a calculated one from the Materials Project"}, "ground_state": {"method": "r²SCAN", "program": "our DFT code", "energy_above_hull_meV_per_atom": 0, "magnetic_order_without_4f_moments": "none"}, "notes_on_the_results": {"notes": ["In 10²¹ V/m², Vzz comes out as +11.0 (asymmetry 0.27) at Tm. That isn't given as a value, since the 4f electrons are frozen as a round shell, which leaves out their own gradient.", "By Löwdin's projections, Ga1's p orbital along the axis of Vzz holds 0.61 electrons, and the two across it 0.73 each on average; Ga2's p orbital along the axis of Vzz holds 0.83 electrons, and the two across it 0.63 each on average; Ga3's p orbital along the axis of Vzz holds 0.69 electrons, and the two across it 0.81 each on average. These counts move charge from anions to cations, so they compare only between sites with like neighbours, and to about 0.03 electron. In our tests such counts followed large changes of a gradient, but not always those of about 10%.", "At Ni, a coarser mesh of k-points may change the gradient by up to a quarter, or by 0.04 × 10²¹ V/m² where it is small.", "Where the asymmetry is near 1, Vzz's sign and axis say little."]}, "run_times": {"this_property": ["Our DFT code, r²SCAN single point with electric field gradients, 2 runs (12 atoms): 15 s (480 k-points) and 35 s (1,080 k-points) on 16 vCPUs (AMD EPYC).", "Our DFT code, r²SCAN single point (12 atoms, 480 k-points): 17 s on 16 vCPUs (AMD EPYC).", "Together these used 18 vCPU-minutes."]}}